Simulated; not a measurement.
{"formula": "Mn3C", "space_group": "Pnma", "property": "Bader charges", "method": {"name": "r²SCAN, with Bader's analysis of the density", "program": "our DFT code", "known_error": "In our tests on over 100 crystals, our DFT code's and VASP's mean charges of an element differed by 0.01 e in the median, and by about 0.3 e at most, in perchlorates, where our DFT code's match a calculation with all the electrons."}, "notes": ["A Bader charge is not an oxidation state: in a salt it's usually smaller, and in an alloy it also counts how the atoms share the space.", "Our own script averages the atoms' charges, and gives any maximum of the density on a bond between two like atoms of a non-metal or metalloid to those atoms.", "Electrons between the atoms, as in an electride, count as an atom's unless the density has a maximum there.", "The remaining notes are on the crystal's structure and ground state.", "A real form can lie above another if it is made at high pressure or temperature. DFT can also misrank two forms, as r²SCAN puts rutile above anatase, and hcp Co above bcc.", "r²SCAN can give a metal moments that are too large, or that the real one lacks, and can choose the wrong order."], "caution": "The crystal's structure or ground state is in some doubt; see the notes after the results.", "structure": {"cell": {"a": 5.211, "b": 7.033, "c": 4.684}, "sites": [["Mn", "4c", 0.0439, 0.25, 0.1677], ["Mn", "8d", 0.1744, 0.0701, 0.6677], ["C", "4c", 0.3748, 0.25, 0.9337]], "relaxed_in": "r²SCAN", "starting_structure": "a calculated one from the Materials Project"}, "values": {"mean_charges_e": {"Mn": 0.51, "C": -1.53}, "mean_basin_volumes_Å3": {"Mn": 11.0, "C": 10.0}}, "ground_state": {"method": "r²SCAN", "program": "our DFT code", "energy_above_hull_meV_per_atom": 98, "magnetic_order": "ferrimagnetic", "kind_of_order_is_decided_in_this_method": false}, "notes_on_the_results": {"notes": ["The remaining notes are on the crystal's structure and ground state.", "Another structure of this formula, one built by analogy with a form of Fe₃C, in space group P6_322, lies 29 meV per atom below the crystal.", "The magnetic order is undecided, since the lowest states are too close to rank with confidence."]}, "run_times": {"this_property": ["Our DFT code, r²SCAN single point with Bader charges (16 atoms, 490 k-points, spin-polarised): 55 s on 16 vCPUs (AMD EPYC)."]}}